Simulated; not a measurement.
{"formula": "AgIn3P2Te2", "space_group": "P-4m2", "property": "point defect", "of": {"defect": "P on Te's site"}, "method": {"name": "r²SCAN+rVV10 supercell at one k-point, searched from several starting structures in PBEsol, corrected for its size, and set against HSE06's band edges", "program": "VASP 6.6.1, with our DFT code for the band edges and the permittivity, our DFT code for the search for higher spins, and pydefect 0.10.1 for the correction", "known_error": "This sort of defect wasn't checked systematically, but donors' levels deeper than 0.1 eV were 0.4 eV from measured ones on average, and anion vacancies' 0.6 eV; formation energies were 0.5 eV off for Schottky and Frenkel pairs, nearly all in halides, and a like calculation of neutral oxygen vacancies was 0.8 eV off."}, "notes": ["Charges from +1 to −1 were calculated, in a supercell of 48 atoms whose images lie 9.6 Å apart. There, at one mean-value k-point, away from Γ, VASP relaxed eight defect structures with PBEsol, and then, with r²SCAN+rVV10, the best at each charge that the defect held. A relaxation stops, often at its first step in the second functional, once it is predicted to gain under 4 meV more in the first or 8 meV in the second, and that gain is counted. One that runs out of steps may have up to 50 meV left. The size correction (after Kumagai and Oba) uses a static permittivity of 11.1 to 11.6 by axis, from our DFT code's perturbation theory with r²SCAN. That functional gives this crystal a direct gap of only 0.35 eV, so the permittivity is a rough one, from a coarse k-mesh that avoids the points of high symmetry.", "The remaining notes are on the crystal's structure and ground state.", "The ground state's two gaps alone don't show whether spin–orbit coupling has inverted the bands.", "r²SCAN+rVV10 puts Cu's and Ag's filled d levels too high, so such a compound's gap is typically 0.6 to 1.1 eV too narrow, and can close.", "With spin–orbit coupling a gap in r²SCAN+rVV10 is usually too narrow, unless the bands are inverted, so it needn't be nearer the real one than the gap without."], "caution": "Some of these results are doubtful; see the notes after them.", "values": {"host_band_gap_eV": 0.72, "stable_charges": null, "transition_levels": [{"charges": "0/-1", "above_valence_band_eV": 0.63, "below_conduction_band_eV": 0.09}], "formation_energy_with_fermi_level_at_valence_band_top_eV": {"0": 0.37, "-1": 1.0}, "formation_energy_with_fermi_level_in_mid_gap_eV": 0.37, "growth_for_these_energies": {"favours_the_defect": "most", "chemical_potentials_from_elements_at_0_K_eV": {"P": -0.06, "Te": -0.33}, "in_equilibrium_with": ["the phases into which the crystal would decompose, in its place", "elemental Ag", "solid InP from the Materials Project", "solid AgInTe₂ from the Materials Project", "solid AgP₂ from the Materials Project"]}, "opposite_growth": {"chemical_potentials_from_elements_at_0_K_eV": {"P": -0.2, "Te": -0.37}, "in_equilibrium_with": ["the phases into which the crystal would decompose, in its place", "solid InP from the Materials Project", "solid InTe (structure by analogy)"], "adds_to_formation_energy_eV": 0.1}, "unpaired_electrons": {"0": 1, "-1": 0}}, "structure": {"cell": {"a": 4.301, "c": 12.629}, "sites": [["Ag", "1a", 0, 0, 0], ["In", "1d", 0, 0, 0.5], ["In", "2f", 0.5, 0.5, 0.2755], ["P", "2g", 0, 0.5, 0.3877], ["Te", "2g", 0, 0.5, 0.8642]], "relaxed_in": "r²SCAN+rVV10", "starting_structure": "a calculated one, made by putting other elements into a structure from the Materials Project or the Crystallography Open Database and relaxing it with the learned potential PET-OMat"}, "ground_state": {"method": "r²SCAN+rVV10", "program": "our DFT code", "energy_above_hull_meV_per_atom": 25, "magnetic_order": "none"}, "notes_on_the_results": {"notes": ["Aligned by the mean electrostatic potential, HSE06's valence-band top lies 0.27 eV below r²SCAN+rVV10's, and its conduction-band bottom 0.14 eV above r²SCAN+rVV10's, whose gap is 0.32 eV with the supercell's settings. These values leave out spin–orbit coupling, which narrows the ground state's gap by 0.12 eV. Unless it is said below, a deep level stays put while those edges move, so its depth changes by that edge's shift.", "At a charge of −1, it has 2 Ag at 2.44 Å and 2 In at 2.50 Å, where Te had 2 Ag at 2.75 Å and 2 In at 2.78 Å. At a charge of 0, with one unpaired electron and 74% of the atoms' spin on one P, two Te and one Ag, it has 2 Ag at 2.44 Å and 2 In at 2.53 Å, where Te had 2 Ag at 2.75 Å and 2 In at 2.78 Å.", "These energies put the crystal 25 meV per atom above its competing phases of other formulas, which is within the functional's error, so it is taken as level with them, which narrows the chemical potentials' range or fixes them.", "Where a closed shell's last filled and first empty orbitals lay close in energy and were at least partly localised, our DFT code relaxed it in r²SCAN+rVV10 both without spin and as a triplet. For the charge of +1, where they lay 0.07 eV apart, the triplet puts a hole into the valence band, and so isn't counted as a state of the defect; its total energy is 0.08 eV lower than the closed shell's. With the true, wider gap the defect might hold such a triplet, so the spin at +1 is unsure in r²SCAN+rVV10. No state with opposed spins and no net moment was sought.", "For the charge of +1 the higher spin is passed over only for how its spread carriers are counted. With the true, wider gap the defect might hold them otherwise than in r²SCAN+rVV10, and that spin might then be the lower. So the energy at a charge of +1 turns on that, and isn't settled. That leaves the list of stable charges unsettled.", "This method gives each carrier all of its band edge's move from r²SCAN to HSE06, or none of it, though a carrier may really take a part. Carriers that several atoms near the defect share are given none, which may leave the calculated state too low at a charge of 0. Carriers in a wide orbital are given all of it, which raises the calculated state by 0.5 eV at a charge of +1, and may be too much. So the energy at a charge of +1 turns on that, and isn't settled.", "These further numbers aren't settled. At a charge of 0 the search for a trapped hole found one that is bound by 0.65 eV, but only 23% of it lies on its leading atom.", "The level (0/−1) lies inside r²SCAN's own conduction band, and would leave the gap if it moved with that edge to HSE06's. The level (0/−1) lies so near the conduction-band bottom that the charge −1 may not be stable. Only the nearest neighbours are listed, so longer bonds may be left out.", "With two or more holes, this defect may have a lower structure than the search found, since the atoms around it can then bond or move in more ways than were tried. So the values that this is likeliest to change aren't given, and the others are for the structures that were found."]}, "run_times": {"this_property": ["Our DFT code, r²SCAN single point, 2 runs (8 atoms): 6 s (36 k-points) and 9 s (144 k-points) on 4 vCPUs (AMD EPYC 9R45).", "Our DFT code, r²SCAN single point with band energies, 4 runs (8 atoms): from 10 s (100 k-points, bands at 3 k-points) to 29 s (100 k-points, bands at 78 k-points) on 4 vCPUs (Intel Xeon), summing to 65 s.", "Our DFT code, HSE06 single point with band energies (8 atoms, 147 k-points, bands at 4 k-points): 2.3 min on 16 vCPUs (AMD EPYC).", "Our DFT code, HSE06 single point (8 atoms, 147 k-points): 84 s on 16 vCPUs (Intel Xeon).", "Our DFT code, r²SCAN DFPT permittivity and Born charges with their ground state (8 atoms, 36 k-points): 3.2 min on 4 vCPUs (Intel Xeon 6975P-C).", "Our DFT code, r²SCAN DFPT Γ-point phonons with their ground state (8 atoms, 36 k-points): 26 min on 4 vCPUs (Intel Xeon Platinum 8375C).", "pydefect, finite-size charge corrections, 13 runs: 2 to 3 s each on 4 vCPUs, summing to 31 s.", "Our DFT code, r²SCAN+rVV10 relaxation of a supercell's atoms, to compare its spins, 2 runs (48 atoms, 1 k-point): 35 s (1 step) and 2.5 min (spin-polarised, 3 steps) on 4 vCPUs (Intel Xeon).", "Its runs, timed or not, include those on the perfect crystal, and any on an element, but not those behind its hull of competing phases."]}}